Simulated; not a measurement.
{"material": "amorphous AlN", "defect": "Fe in place of Al", "method": "These results are calculated by density functional theory, in the hybrid HSE06 unless a key names another functional. The film is modelled by 6 periodic cells, with no surface, which were chosen from 12 for a low energy and a wide gap. First the learned potential PET-MAD-S 1.6 quenched them from the melt at about 100 K/ps, with springs to keep hot anions from pairing. r²SCAN then aged each by keeping whichever of over 100 local disturbances lowered it, and r²SCAN+rVV10 relaxed it to zero stress. Plain r²SCAN then relaxed its atoms once more. Each site is a random Al atom of a cell. The film only relaxes about the defect, and isn't melted or annealed with it, so an impurity that was there during growth may be bonded otherwise. Our plane-wave PAW DFT code relaxed each charge at fixed volume and spin, first in r²SCAN (500 eV) from distorted starts and from the neighbouring charges' structures, and then in HSE06 (450 eV) from the best of those, and at some sites also from the bond that two holes make in the cell with nothing added, at the k-point (¼, ¼, ¼), with Γ too for the band edges. Spin–orbit coupling and zero-point motion are left out. Charged cells have Kumagai and Oba's correction, and vertical levels that of Gake et al., both in our own code, with the film's dielectric constants from perturbation theory in r²SCAN, at Γ in one to three of its cells. A carrier that is trapped away from the defect gets a point charge of its own, even in a neutral cell. Where such a neutral has one pair and no spin, the defect's point charge is shifted by the dipole of the ions' moves. With a distant carrier the correction is rough, and can be off by more than the error stated below.", "known_error": "In our tests, mostly on vacancies, H and main-group guests in oxides and nitrides, a site's thermodynamic level in HSE06 moved by 0.05 eV in VASP at the same structures (root mean square), by 0.2 in a cell four times as large, and by 0.2 with 60% more starts, which moved a mean of six sites by 0.1. Most hardly moved, and a few by 1 eV or more. Those starts moved HSE06's vertical levels by 0.4 eV, and formation energies in both HSE06 and r²SCAN by 0.2, apart from two sites in Si₃N₄. Where we compared them, HSE06's gaps of such cells lay from about 1.5 eV under measured ones (SiO₂ and AlN) to about 1 over (Nb₂O₅), so whether a level near an edge is in a real film's gap isn't settled.", "check_against_measurements": "We found no measured level of an identified defect in an amorphous nitride. In HSE06, eleven vertical levels in amorphous oxides were 0.9 eV from measured absorption, photoemission and detrapping energies (root mean square), which misses our bar of 0.6, though an absorption also has the attraction that these leave out. The error in a change was 1.2 eV, against 2.1 for predicting none. HSE06's thermodynamic levels in two silicate glasses failed against redox potentials in melts: under 80% of pairs were in order, and changes were worse than predicting none. A melt compensates each charge and these cells don't, and the errors follow the defect's charge, by about 1 eV for each unit.", "definitions": "A level is the Fermi level at which two relaxed charges are equal in energy, whatever barrier lies between them. A vertical level keeps the atoms of its first charge, and has no attraction between electron and hole. Each method's edges are its own highest filled and lowest empty levels of the same cell with nothing added. They can be tail states, and they and the film's own traps can lie on the miscoordinated atoms that a fast quench leaves. U is the level at which a charge gains an electron less that at which it loses one. It is given only at sites where every carrier is on or beside the defect, and the spin on the Fe changes in both steps with no bond between anions made or broken, so its mean needn't be the difference of the mean levels. A carrier counts as spread if under about half of it lies in a sphere of 15 atoms' volume. So small a cell can't hold a shallow, hydrogen-like state. A state with no unpaired electron is spin-restricted. Each method has its own state of each charge, which is the lowest that it found before any correction, except that one with a spread carrier has to be 0.7 eV lower to count, and one with a carrier trapped elsewhere 0.5 eV. Charges that weren't tried can be lower, as the film itself can trap further carriers. A bond is any contact within 0.45 Å of the covalent radii's sum that no third atom bridges at over 80°. But two cations, or two anions, that have two N or O neighbours in common count as bonded only if they share a filled orbital near the gap. Formation energies have the Fermi level at the method's own valence edge, and exchange atoms with bcc Fe and fcc Al. They leave out what the glass itself gained, where undoing the defect shows a gain. If the Fe held all the change, its formal valence would be the charge plus 3. An atom's spin or share is that in its Voronoi cell. Where a state lists contacts between the film's cations, two that have an N or O neighbour in common appear only if they share a filled orbital near the gap. A real bond can be missing from that list.", "charges_tried": ["+1", "0", "−1", "−2"], "site": "4 of 6", "place_angstrom": [5.61, 3.94, 4.78], "bonds_of_the_Al_that_was_there_in_r2scan": "N at 1.86, N at 1.89, N at 1.95, N at 2.11 Å", "the_host_cells_atoms_by_number_of_bonds_in_r2scan": {"Al": {"3": 1, "4": 46, "5": 7}, "N": {"3": 2, "4": 48, "5": 4}}, "structure_before_relaxing_made_from_the_r2scan_host": {"lattice_angstrom": [[10.64, 0.032, 0.076], [0.032, 10.43, -0.013], [0.077, -0.012, 10.576]], "positions_angstrom": {"Al1": [0.08, 3.07, 1.51], "Al2": [3.07, 3.38, 2.06], "Al3": [7.61, 7.32, 9.14], "Al4": [1.9, 0.42, 2.37], "Al5": [6.91, 9.7, 7.5], "Al6": [1.07, 4.01, 9.24], "Al7": [3.05, 5.89, 10.3], "Al8": [10.5, 1.34, 9.67], "Al9": [6.31, 9.8, 10.33], "Al10": [8.02, 2.43, 0.24], "Al11": [1.27, 5.25, 1.97], "Al12": [1.9, 6.52, 4.48], "Al13": [4.07, 3.33, 9.37], "Al14": [9.0, 4.56, 8.73], "Al15": [5.57, 10.04, 2.49], "Al16": [0.2, 6.33, 6.88], "Al17": [3.34, 9.03, 0.44], "Al18": [6.84, 1.03, 5.59], "Al19": [6.19, 1.98, 8.67], "Al20": [9.83, 1.32, 5.18], "Al21": [0.32, 9.42, 4.92], "Al22": [7.14, 7.57, 1.67], "Al23": [8.48, 9.58, 3.5], "Al24": [8.55, 4.41, 5.58], "Al25": [6.03, 8.56, 4.52], "Al26": [3.07, 5.5, 7.19], "Al27": [9.64, 6.77, 3.81], "Al28": [3.93, 2.73, 6.53], "Al29": [3.9, 0.07, 8.43], "Al30": [5.58, 2.26, 0.91], "Al31": [10.1, 0.77, 2.19], "Al32": [7.27, 4.97, 2.44], "Al33": [9.98, 9.31, 7.76], "Al34": [0.58, 8.18, 1.86], "Al35": [7.62, 2.28, 3.06], "Al36": [4.65, 7.67, 8.6], "Al37": [6.13, 4.9, 7.8], "Al38": [1.31, 8.48, 9.44], "Al39": [6.55, 5.11, 10.47], "Al40": [1.56, 1.09, 7.09], "Al41": [4.76, 6.52, 5.56], "Al42": [9.36, 9.02, 0.22], "Al43": [3.12, 8.49, 3.56], "Al44": [0.72, 3.85, 6.39], "Al45": [4.42, 5.67, 2.53], "Al46": [8.21, 7.48, 5.93], "Al47": [4.45, 10.44, 5.56], "Al48": [2.36, 1.4, 10.29], "Al49": [4.65, 2.03, 3.53], "Al50": [9.65, 6.08, 0.57], "Al51": [1.67, 2.32, 4.13], "Al52": [2.36, 8.47, 6.65], "Al53": [8.63, 2.49, 7.47], "N54": [3.01, 5.25, 1.38], "N55": [9.71, 9.47, 2.03], "N56": [10.6, 0.18, 6.51], "N57": [4.95, 9.48, 0.95], "N58": [7.79, 4.22, 7.28], "N59": [4.72, 4.62, 6.38], "N60": [1.64, 5.47, 5.97], "N61": [10.68, 4.83, 8.02], "N62": [0.83, 1.36, 0.94], "N63": [3.75, 7.24, 6.98], "N64": [3.74, 6.7, 3.94], "N65": [1.8, 8.37, 4.89], "N66": [5.96, 6.11, 1.59], "N67": [8.29, 8.37, 7.62], "N68": [3.0, 1.65, 3.05], "N69": [4.53, 3.91, 3.27], "N70": [0.29, 4.58, 0.42], "N71": [9.78, 2.97, 5.95], "N72": [6.18, 9.81, 5.86], "N73": [5.14, 1.95, 5.31], "N74": [9.07, 2.22, 1.83], "N75": [2.22, 9.07, 2.0], "N76": [7.67, 8.48, 10.61], "N77": [9.43, 6.05, 5.59], "N78": [1.22, 3.64, 2.88], "N79": [6.49, 6.97, 5.33], "N80": [6.93, 3.66, 1.12], "N81": [2.08, 2.57, 5.98], "N82": [2.85, 4.7, 8.9], "N83": [5.98, 6.44, 8.87], "N84": [4.34, 1.9, 8.16], "N85": [7.38, 3.95, 4.11], "N86": [0.79, 7.99, 7.64], "N87": [1.35, 2.11, 8.81], "N88": [9.18, 2.68, 9.31], "N89": [6.01, 1.41, 2.54], "N90": [8.37, 5.76, 9.91], "N91": [7.35, 1.2, 7.38], "N92": [10.2, 10.01, 9.45], "N93": [0.72, 6.65, 3.0], "N94": [8.64, 6.3, 2.25], "N95": [5.84, 3.79, 9.25], "N96": [2.64, 10.11, 9.72], "N97": [5.47, 9.42, 8.65], "N98": [0.48, 0.73, 3.77], "N99": [3.13, 7.59, 9.82], "N100": [10.71, 7.64, 0.24], "N101": [6.7, 1.21, 10.29], "N102": [3.04, 10.24, 6.79], "N103": [3.68, 2.52, 0.43], "N104": [9.35, 8.5, 4.69], "N105": [8.22, 0.94, 4.32], "N106": [6.93, 8.87, 2.96], "N107": [4.47, 9.58, 3.95], "Fe108": [5.61, 3.94, 4.78]}}, "gap_in_hse06_ev": 3.6, "gap_in_r2scan_ev": 2.86, "levels": [{"charges": "+1/0", "above_valence_edge_in_hse06_ev": 0.82, "below_conduction_edge_in_hse06_ev": 2.78, "above_valence_edge_in_r2scan_ev": -0.33, "notes_on_hse06": ["Here a carrier lies mainly on the film's atoms beyond the defect's first neighbours at charge +1, in a trap that the film has anyway or that the defect made."]}, {"charges": "0/−1", "above_valence_edge_in_hse06_ev": 1.2, "below_conduction_edge_in_hse06_ev": 2.41, "above_valence_edge_in_r2scan_ev": 0.9}, {"charges": "−1/−2", "above_valence_edge_in_hse06_ev": 3.46, "below_conduction_edge_in_hse06_ev": 0.15, "above_valence_edge_in_r2scan_ev": 2.65}], "vertical_levels": [{"from_charge": "0", "to_charge": "−1", "above_valence_edge_in_hse06_ev": 1.94, "below_conduction_edge_in_hse06_ev": 1.67}, {"from_charge": "−1", "to_charge": "0", "above_valence_edge_in_hse06_ev": 0.41, "below_conduction_edge_in_hse06_ev": 3.19}, {"from_charge": "−1", "to_charge": "−2", "above_valence_edge_in_hse06_ev": 4.17, "below_conduction_edge_in_hse06_ev": -0.57, "notes_on_hse06": ["Here it lies within the conduction band."]}, {"from_charge": "−2", "to_charge": "−1", "above_valence_edge_in_hse06_ev": 2.68, "below_conduction_edge_in_hse06_ev": 0.92}], "u_by_charge_in_hse06_ev": {"−1": 2.26}, "states_in_hse06": [{"charge": "+1", "unpaired_electrons": 4, "carriers": "some trapped elsewhere in the film", "lowest_of_the_charges_tried_at_fermi_levels": "below 0.82 eV", "formation_energy_in_r2scan_ev": 3.1, "correction_included_in_hse06_ev": 0.29, "bonds_of_the_added_Fe": "N at 1.94, N at 1.98, N at 2.13, Al at 2.59 Å", "new_bonds_between_anions": ["N74–N80 at 1.52 Å"], "atoms_with_most_spin": [{"atom": "Fe108", "spin": 3.6}, {"atom": "N69", "spin": 0.16, "from_the_added_atom_angstrom": 1.9, "bonds": "Al at 1.84, Al at 1.85, Al at 1.93, Fe at 1.94 Å"}], "trapped_pairs": [{"what": "two holes, in a new bond", "mainly_on": [{"atom": "N74", "from_the_added_atom_angstrom": 4.7, "bonds": "N at 1.52, Al at 1.87, Al at 1.87, Al at 1.96 Å"}, {"atom": "N80", "from_the_added_atom_angstrom": 4.0, "bonds": "N at 1.52, Al at 1.81, Al at 1.89, Al at 1.96 Å"}]}], "other_minima": [{"uncorrected_energy_over_this_in_hse06_ev": 0.5, "unpaired_electrons": 6}, {"uncorrected_energy_over_this_in_hse06_ev": 0.5, "unpaired_electrons": 4}, {"uncorrected_energy_over_this_in_hse06_ev": 1.06, "unpaired_electrons": 4, "carriers": "on or beside the defect"}, {"uncorrected_energy_over_this_in_hse06_ev": 1.15, "unpaired_electrons": 2}], "unpaired_electrons_tried_in_either_method": [0, 2, 4, 6], "starts": {"HSE06": 5, "r²SCAN": 20}, "largest_force_ev_per_angstrom": 0.038, "relaxed_positions_of_atoms_that_moved_over_0.15_angstrom": {"Al8": [10.34, 1.41, 9.67], "Al10": [7.51, 2.68, -0.16], "Al19": [6.11, 1.82, 8.56], "Al22": [7.29, 7.47, 1.7], "Al30": [5.08, 1.34, 0.88], "Al31": [9.96, 0.9, 2.2], "Al32": [7.6, 4.94, 2.48], "Al39": [6.55, 5.4, 10.37], "Al48": [2.2, 1.39, 10.25], "N57": [4.87, 9.87, 0.93], "N59": [4.67, 4.58, 6.57], "N66": [6.16, 5.9, 1.59], "N73": [5.05, 1.77, 5.37], "N74": [9.09, 2.52, 1.89], "N80": [7.89, 3.36, 1.47], "N85": [7.57, 3.97, 4.09], "N94": [8.79, 6.38, 2.25], "N95": [6.05, 3.74, 9.49], "N101": [6.57, 1.15, 10.22], "N103": [3.57, 2.4, 0.42], "Fe108": [5.72, 4.14, 4.77]}}, {"charge": "0", "unpaired_electrons": 5, "carriers": "on or beside the defect", "lowest_of_the_charges_tried_at_fermi_levels": "above 0.82 eV and below 1.20 eV", "formation_energy_in_r2scan_ev": 2.78, "bonds_of_the_added_Fe": "N at 1.89, N at 1.95, N at 2.06, N at 2.29 Å", "atoms_with_most_spin": [{"atom": "Fe108", "spin": 4.03}, {"atom": "N69", "spin": 0.33, "from_the_added_atom_angstrom": 1.9, "bonds": "Fe at 1.89, Al at 1.91, Al at 1.93, Al at 2.00 Å"}, {"atom": "N85", "spin": 0.16, "from_the_added_atom_angstrom": 2.0, "bonds": "Al at 1.93, Al at 1.94, Fe at 1.95, Al at 1.96 Å"}, {"atom": "N73", "spin": 0.11, "from_the_added_atom_angstrom": 2.3, "bonds": "Al at 1.84, Al at 1.88, Al at 1.94, Al at 2.04, Fe at 2.29 Å"}], "other_minima": [{"uncorrected_energy_over_this_in_hse06_ev": 0.67, "unpaired_electrons": 3}, {"uncorrected_energy_over_this_in_hse06_ev": 2.23, "unpaired_electrons": 5, "carriers": "some trapped elsewhere in the film"}], "unpaired_electrons_tried_in_either_method": [1, 3, 5], "starts": {"HSE06": 3, "r²SCAN": 13}, "largest_force_ev_per_angstrom": 0.007}, {"charge": "−1", "unpaired_electrons": 4, "carriers": "on or beside the defect", "lowest_of_the_charges_tried_at_fermi_levels": "above 1.20 eV and below 3.46 eV", "formation_energy_in_r2scan_ev": 3.68, "correction_included_in_hse06_ev": 0.11, "bonds_of_the_added_Fe": "N at 1.97, N at 2.08, N at 2.10, Al at 2.66 Å", "atoms_with_most_spin": [{"atom": "Fe108", "spin": 3.59}], "unpaired_electrons_tried_in_either_method": [0, 2, 4], "starts": {"HSE06": 2, "r²SCAN": 13}, "largest_force_ev_per_angstrom": 0.022, "relaxed_positions_of_atoms_that_moved_over_0.15_angstrom": {"N73": [5.09, 1.81, 5.35], "N85": [7.6, 3.96, 4.0], "Fe108": [5.82, 4.18, 4.83]}}, {"charge": "−2", "unpaired_electrons": 3, "carriers": "on or beside the defect", "lowest_of_the_charges_tried_at_fermi_levels": "above 3.46 eV", "formation_energy_in_r2scan_ev": 6.32, "correction_included_in_hse06_ev": 0.61, "bonds_of_the_added_Fe": "N at 2.00, N at 2.15, N at 2.18, Al at 2.51, Al at 2.62 Å", "atoms_with_most_spin": [{"atom": "Fe108", "spin": 2.91}], "other_minima": [{"uncorrected_energy_over_this_in_hse06_ev": 0.58, "unpaired_electrons": 5, "carriers": "some trapped elsewhere in the film"}], "unpaired_electrons_tried_in_either_method": [1, 3, 5], "starts": {"HSE06": 3, "r²SCAN": 12}, "largest_force_ev_per_angstrom": 0.048, "relaxed_positions_of_atoms_that_moved_over_0.15_angstrom": {"Al41": [4.81, 6.35, 5.51], "Al49": [4.7, 2.15, 3.6], "N59": [4.62, 4.59, 6.52], "N69": [4.52, 3.89, 3.09], "N73": [5.02, 1.77, 5.36], "N85": [7.66, 3.98, 3.98], "Fe108": [5.83, 4.05, 4.79]}}]}